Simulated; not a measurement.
{"property": "core-level binding energies and their shifts (XPS)", "surface": "amorphous Al₂O₃ with 7.2 OH per nm²", "species": "HF (hydrogen fluoride), adsorbed whole. No atom of it is within bonding distance of the surface. It donates 1 hydrogen bond and accepts 2 hydrogen bonds.", "structure_from": "r²SCAN+rVV10 in our DFT code relaxed it, after a search with a learned potential. It's the lowest structure found in which the adsorbate stays whole, but the search also met a lower product of a reaction. In that functional it lies at -0.94 eV from the clean slab and the free adsorbate.", "series": ["Core levels after adsorption of the hydrides of C, N, O and F on amorphous Al₂O₃ with 7.2 OH per nm², changing the element", "Core levels after adsorption of the hydrogen halides on amorphous Al₂O₃ with 7.2 OH per nm², changing the halogen", "Core levels after adsorption of fluorinating gases on amorphous Al₂O₃ with 7.2 OH per nm², changing the gas", "Core levels after adsorption of HF on hydroxylated amorphous oxides, changing the oxide", "Core levels after adsorption of HF on hydroxylated Al₂O₃, changing its form and face", "Core levels after adsorption of HF on amorphous Al₂O₃, changing how the surface is ended"], "slab": "The slab was cut from a glass that the learned potential PET-MAD-S 1.6 quenched from the melt, and that r²SCAN+rVV10 relaxed to zero stress. Its lower part is held, and carries three split water molecules. That potential placed the water, and annealed the slab, and r²SCAN+rVV10 then chose among several forms. Here its cell has 36 Al, 61 O, 15 H and F in all, on 1.11 nm², which makes 0.90 of the added species per nm². This is one patch of 1.1 nm² of one glass, whose sites differ from each other and from other patches'. The clean face is metastable, as a rearranged form of a slab of 111 atoms lies about 1.0 eV lower in r²SCAN+rVV10.", "definition": "A binding energy is the energy that takes one electron out of that atom's core shell, with the other electrons relaxed and the nuclei held, as in the main line of an X-ray photoelectron spectrum (XPS). It counts from the clean face's vacuum level, with the substrate's own lines held where they are on the clean face, as spectra are aligned in practice. A measured spectrum counts from the sample's Fermi level, and so lies several eV lower, so it's the distances between the lines here, the substrate's included, that compare with one. A shift is this line less the other, so that a positive one is a higher binding energy. Its initial-state part is the change in the depth of the shell's Kohn–Sham level without a hole, and its final-state part is the rest, which is negative where the hole is better screened. Satellites, multiplets and vibrations are left out.", "method": "Plane-wave PAW DFT in VASP 6.6.1, in r²SCAN, HSE06 and PBEsol, all on that one structure, with a cutoff of 450 eV, real-space projectors, Gaussian smearing of 0.05 eV, the Γ point, and the Coulomb kernel cut off across the vacuum. The PAW files are Al_GW, O, H and F. Each energy is the difference of two self-consistent total energies, with and without the hole (ΔSCF). The hole is spherical and has no spin, and the rest of the core is frozen. The runs have no spin. The electron leaves the slab. Our own classical correction turns the thin slab, with a hole in every cell, into a thick solid with one hole. It treats the hole as a charge in a layered dielectric (after Komsa and Pasquarello, Phys. Rev. Lett. 110, 095505, 2013), whose permittivity is the slab's own answer to a field in r²SCAN. With a hole the bands' fillings are held, with few or no empty bands, so VASP's warnings of too few bands and of their order are expected. The energy is minimised until a step gains under 3 meV, or for at most 16 steps (twice, if those still gain over 30), in PBEsol from the ground state's orbitals, and then in each other functional from the last one's. That aims at the state which grows out of the ground state, though where the hole pulls an empty level down, electrons can drift into it. Charges are Bader's, from critic2, and count the hole's own. They're only a rough guide to a shift, since a hole makes its atom's basin swell, and the border between two atoms of one element moves easily. So a species' gain of Bader electrons overstates what the hole draws from the slab, most of all where its atom is bonded to the surface. A bond here is a distance within about 0.4 Å of the sum of two covalent radii.", "scale": "The calculation gives only differences, so each functional is made to match one measured line of each element, which no shift depends on: F 1s at 694.31 eV in HF gas (as given by Beach, 1985); Al 2p3/2 at 72.7 eV from the Fermi level in aluminium (as given by Preobrajenski et al., 2021), with HSE06 made to match r²SCAN on AlCl3 gas instead; O 1s at 539.9 eV in H2O gas (as given by Ozaki et al., 2016). ", "known_errors": "Our lab check was on OH, water and small molecules on oxides, half of them on TiO₂. r²SCAN missed 14 measured shifts between two lines of one element in one sample by 0.30 eV on average, or 11% of their mean size (HSE06 by 0.31 eV and PBEsol by 0.29 eV), and by 1.1 at most, and had the right sign in 14 of the 14 of 0.2 eV or more. It missed 4 distances between lines of unlike elements by 0.34 eV on average, or 0.16% (HSE06 by 0.26 eV and PBEsol by 0.53 eV), and by 0.5 at most. That met our own marks. It had no case like this one, with such a species on this sort of substrate, so these values' errors may be larger. The scale of Al is set in a metallic crystal, and carries over to other materials less well. On such scales r²SCAN's binding energies of gases were off from measurements by -0.1 to +0.1 eV for Sn, -1.2 to -0.3 eV for Ti, -1.1 to -0.3 eV for Cr, +0.3 to +0.4 eV for Fe and +0.2 to +0.9 eV for Co (at most 0.3%), and no other element was tested. A distance between such a line and another element's has that error too, and shifts between like compounds should be surer. On the molecules by which we chose the PAW files, r²SCAN's shifts differed on average from those of all-electron PySCF, whose whole core relaxes, by 0.03 eV for F (3%; 8 molecules; 0.01 eV in the final-state part alone), 0.15 eV for Al (6%; 6 molecules; 0.09 eV in the final-state part alone) and 0.03 eV for O (2%; 8 molecules; 0.05 eV in the final-state part alone). In tests on a few insulators and semiconductors, a line moved by 0.03 eV on average and 0.16 at most with the holes twice as far apart, at the same coverage (21 holes, in PBEsol); by 0.03 eV on average and 0.10 at most with a thicker slab (9 holes, in PBEsol); by 0.01 eV on average and 0.08 at most with a finer k-mesh (15 holes, in PBEsol); by 0.03 eV on average and 0.13 at most with a cutoff of 600 eV and exact projectors (9 holes, in r²SCAN). Between our thin slabs of one compound, the distance of the substrate's own lines from each other varies by up to about 0.4 eV (0.7 in SrTiO₃). No shift of a surface species from a free molecule was checked against measurements, and such a one also has the error of the face's vacuum level. The lines are for this coverage, and include the field of the species in the other cells. In three PBEsol tests outside metals, a quarter of the coverage moved a line by 0.14 to 0.37 eV, or 14 to 27% of the species' change to the vacuum level. A line also depends on its structure: bonds 0.02 Å shorter moved one molecule's Hf 4f by 0.22 eV.", "substrate": {"about": "Its own lines are of a hole on one atom near the clean slab's middle, which is only 5 Å under its outermost atoms, moved by their initial-state shifts to the mean of that element's atoms there.", "binding_energy_eV": {"Al 2p3/2": {"r²SCAN": 79.2, "HSE06": 79.16, "PBEsol": 78.93}, "O 1s": {"r²SCAN": 536.03, "HSE06": 535.99, "PBEsol": 536.04}}, "standard_deviation_of_those_atoms'_levels_in_r²SCAN_eV": {"Al": 0.38, "O": 0.44}, "electronic_permittivity_in_the_slab's_middle_in_r²SCAN": 2.8, "change_of_the_vacuum_level_from_the_clean_face's_in_r²SCAN_eV": 0.38}, "lines": [{"line": "F 1s", "atom": "F1", "which_is": "F in HF (which has no bond to the surface), bonded to H", "atoms_like_it_with_itself": 1, "bond_lengths_ang": {"H": [1.05]}, "hydrogen_bonds": ["accepted from O, 1.68 Å from the H", "accepted from O, 2.01 Å from the H", "donated to O, 1.33 Å from the H"], "height_over_the_clean_face's_outermost_heavy_atom_ang": 0.3, "binding_energy_eV": {"r²SCAN": 690.38, "HSE06": 690.31, "PBEsol": 690.38}, "shifts": [{"from": "free HF's F bonded to H", "eV": {"r²SCAN": -3.92, "HSE06": -4.0, "PBEsol": -3.93}, "initial-state_part_in_r²SCAN_eV": -1.48, "final-state_part_in_r²SCAN_eV": -2.44}], "in_r²SCAN": {"bader_charge_without_and_with_the_hole_e": [-0.81, 0.01], "species'_gain_of_bader_electrons_with_the_hole": 0.18, "correction_for_the_hole's_images_already_included_eV": 2.99}}], "agreement_of_the_functionals": {"shifts_whose_sign_they_agree_on": 1, "shifts_whose_sign_they_disagree_on": 0, "their_mean_span": "0.07 eV, or 2% of the shifts' mean size"}, "structure": {"about": "In Å, with z along the outward normal. The atoms with lines are numbered, and the rest of the species and the slab's nearest atoms follow.", "cell_ang": [[10.363, 0.0, 0.0], [-0.074, 10.699, 0.0], [0.0, 0.0, 22.0]], "atoms": ["F1 0.00 0.00 0.00", "H 1.00 -0.20 -0.25", "O 2.14 -0.52 -0.85", "H -0.13 -0.62 -1.56", "H 2.51 -1.28 -0.41", "H -1.93 0.45 -0.30", "O 0.12 -0.96 -2.45", "Al 1.96 -0.70 -2.70", "H 3.07 1.03 -1.72", "O -2.73 0.36 -0.83", "H -2.65 -1.43 -1.27", "O 3.03 0.91 -2.68"]}, "run_times": ["the ground state of a slab in VASP, in PBEsol and then r²SCAN and then HSE06, with its answer to a field (113 atoms): 644 s on 16 vCPUs (AMD EPYC).", "a core hole of a slab in VASP, in PBEsol and then r²SCAN and then HSE06 (113 atoms): 560 s on 16 vCPUs (AMD EPYC)."]}